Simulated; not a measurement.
{"formula": "Ca0.375Sr0.625SiO3", "space_group": "P-1", "property": "random alloy", "of": {"alloy": "Ca1-xSrxSiO3", "x": 0.625}, "method": {"name": "r²SCAN on a special quasirandom cell of 120 atoms, at 0 K and without the entropy of mixing; the gap is HSE06's without spin–orbit coupling, self-consistent on one k-point, plus what a dense mesh adds in the end members, and with degenerate band edges averaged", "program": "The DFT code, and icet 4.0 for the arrangement", "known_error": "In our tests on 19 crystals other than halides to which it gave over 6 eV, HSE06 missed the measured gap, mostly an edge of absorption, by 0.65 eV on average, and was usually too narrow; in 15 alloys, mostly of tetrahedral semiconductors, its bowing was 0.2 eV off on average."}, "notes": ["The distances are means over each shared site's 6 or 8 nearest atoms.", "Ca is spread evenly over 3 kinds of site, though real atoms may prefer one.", "The formation energy is relative to fcc Sr (ferromagnetic in r²SCAN, unlike the real metal; the moments lower that metal by about 8 meV per Sr atom), fcc Ca, diamond Si and O₂ molecules."], "caution": "Some of these results are doubtful; see the notes after them.", "structure": {"cell": {"a": 6.833, "b": 6.86, "c": 9.577, "alpha": 69.27, "beta": 83.43, "gamma": 75.61}, "sites": [[{"Ca": 0.375, "Sr": 0.625}, "2i", 0.08, 0.412, 0.3383], [{"Ca": 0.375, "Sr": 0.625}, "2i", 0.2387, 0.2543, -0.0016], [{"Ca": 0.375, "Sr": 0.625}, "2i", 0.4166, 0.768, 0.3476], ["Si", "2i", 0.0395, 0.0211, 0.703], ["Si", "2i", 0.2687, 0.7705, 0.9803], ["Si", "2i", 0.384, 0.6648, 0.7059], ["O", "2i", 0.0405, 0.7347, 0.397], ["O", "2i", 0.1316, 0.6008, 0.0579], ["O", "2i", 0.1342, -0.0026, 0.8624], ["O", "2i", 0.1417, 0.1029, 0.2615], ["O", "2i", 0.2327, 0.8991, 0.6192], ["O", "2i", 0.2689, 0.4748, 0.7389], ["O", "2i", 0.3843, 0.8379, 0.0854], ["O", "2i", 0.4245, 0.3732, 0.4027], ["O", "2i", 0.442, 0.6877, 0.8615]], "relaxed_in": "r²SCAN", "starting_structure": "one between the relaxed CaSiO3 and SrSiO3, both begun in the structure of CaSiO3, which is a measured one from the Crystallography Open Database"}, "values": {"band_gap_eV": 6.29, "band_gap_with_spin_orbit_eV": 6.29, "gap_type": null, "valence_top_at": "Γ", "conduction_bottom_at": "Γ", "bowing_at_this_x_eV": 0.22, "end_members_gaps_in_this_structure_eV": {"CaSiO3": 6.59, "SrSiO3": 6.19}, "mixing_energy_meV_per_atom": 3.1, "interaction_parameter_eV_per_shared_site": 0.066, "formation_energy_eV_per_atom": -3.254, "density_g_per_cm3": 3.58, "volume_Å3_per_atom": 13.55, "volume_above_vegards_law_percent": 0.1, "mean_nearest_neighbour_distances_Å": {"Ca–O": 2.48, "Sr–O": 2.58}}, "ground_state": {"method": "r²SCAN", "program": "dft", "energy_above_hull_meV_per_atom": 19}, "notes_on_the_results": {"notes": ["The direct and indirect gaps are too close to tell which is the smaller.", "Among measured and predicted phases the hull is of SrSiO3 (C2/c) and another form of CaSiO3 (P-1), and lies 16 meV per atom below the end members in this structure, from which the mixing energy is taken.", "The structure is the supercell's average, in CaSiO3's symmetry, and the atoms lie up to 0.20 Å from its sites. A learned potential took the relaxation's first steps, and DFT finished it."]}, "run_times": {"this_property": ["The learned potential PET-MAD, first guess at the structure, which DFT may not use, 2 runs (30 atoms): 12 to 17 s each on 4 vCPUs.", "r²SCAN single point, 2 runs (30 atoms): 14 s (120 k-points) and 31 s (32 k-points, spin-polarised) on 16 vCPUs.", "r²SCAN relaxation (30 atoms, 32 k-points, 5 steps): 8 s on 16 vCPUs (AMD EPYC).", "r²SCAN single point with band energies, 2 runs (30 atoms, 32 k-points): 6 s (bands at 15 k-points) and 13 s (bands at 104 k-points) on 16 vCPUs (AMD EPYC).", "r²SCAN single point, 4 runs (30 atoms): from 13 s (24 k-points, spin-polarised) to 42 s (120 k-points) on 16 vCPUs (Intel Xeon), summing to 85 s.", "r²SCAN relaxation, 2 runs (5 steps): 7 s (30 atoms, 24 k-points) and 35 s (120 atoms, 2×2×2 k-mesh) on 16 vCPUs (AMD EPYC).", "r²SCAN single point with band energies, 3 runs: from 7 s (30 atoms, 24 k-points, bands at 45 k-points) to 53 s (30 atoms, 24 k-points, bands at 104 k-points) on 16 vCPUs, summing to 93 s.", "r²SCAN single point with band energies, 2 runs (30 atoms, 4 k-points, bands at 4 k-points): 10 to 11 s each on 4 vCPUs (Intel Xeon).", "The learned potential PET-MAD, relaxations of the shaken end members, with the choice of their supercell (120 atoms): 80 s on 4 vCPUs (Intel Xeon).", "HSE06 single point with band energies, 4 runs (30 atoms, bands at 4 k-points): from 38 s (18 k-points) to 77 s (4 k-points) on 16 vCPUs (Intel Xeon), summing to 3.6 min.", "icet and the learned potential PET-MAD, search for a special quasirandom structure, and its relaxation to start DFT from (120 atoms): 2.1 min on 4 vCPUs (AMD EPYC).", "r²SCAN+SOC single point with band energies, 2 runs (30 atoms, 4 k-points, bands at 4 k-points): 14 to 21 s each on 16 vCPUs (Intel Xeon).", "HSE06 single point with unfolded bands (120 atoms, 1 k-point, bands at 4 k-points): 36 min on 16 vCPUs (Intel Xeon).", "Together these used 12 vCPU-hours.", "Its runs, timed or not, include those on its pure end members."]}}